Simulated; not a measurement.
{"formula": "ZrSi", "space_group": "Cmcm", "property": "dilute substitutional solute", "of": {"solute": "P"}, "method": {"name": "r²SCAN supercell, relaxed in a fixed cell and corrected for its strain", "program": "dft", "known_error": "In pure non-magnetic metals, plain r²SCAN missed 22 measured heats of solution by 0.13 eV on average and up to 0.5, 32 changes of volume by 0.6 Å³ and up to 3.8, with transition metals' the worst, and 18 bindings with a vacancy by 0.07 eV and up to 0.2, and all three heats at saturation were 0.3 to 0.7 eV too high; no compound was checked."}, "notes": ["One atom of P took the place of one of Si or Zr in a supercell of 48 atoms that repeats every 9.9 Å, and the atoms were relaxed in the fixed cell. Each of two unlike sites was calculated."], "structure": {"cell": {"a": 3.768, "b": 9.945, "c": 3.761}, "sites": [["Zr", "4c", 0, 0.1451, 0.25], ["Si", "4c", 0, 0.4221, 0.25]], "relaxed_in": "r²SCAN", "starting_structure": "a measured one from the Crystallography Open Database"}, "values": {"replaces": "Si", "heat_of_solution_from_its_element_eV": -1.48, "chemical_potential_of_the_replaced_atom_for_that_heat_from_its_element_eV": -1.24, "heat_of_solution_at_saturation_eV": 0.92, "change_of_volume_Å3_per_solute_atom": -2.5}, "ground_state": {"method": "r²SCAN", "program": "dft", "energy_above_hull_meV_per_atom": 0, "magnetic_order": "none"}, "notes_on_the_results": {"notes": ["Its heat of solution on Si is −1.48 eV, counted from black P (space group Cmce; measured enthalpies usually start from red P or else from white P, which lies higher), so dissolving it gives off heat. That is for the growth of the host that favours the solute most, with a chemical potential, counted from the element at 0 K, of −1.24 eV for Si, in equilibrium with solid Zr₅Si₄ from the Materials Project. The heat would be 1.62 eV on Zr, in the growth that favours each. So those differences needn't be site preferences. The P prefers the site of Si to that of Zr by 4.33 eV where the host is grown poorest in Si, and the site of Si to that of Zr by 1.87 eV where it is poorest in Zr. At saturation the heat on Si is 0.92 eV, with chemical potentials, counted from the elements at 0 K, of −1.17 eV for P and −0.01 eV for Si, in equilibrium with solid ZrP from the Materials Project. The higher the heat at saturation, the less dissolves.", "With the P on Si, relaxing moves the nearest atoms: 2 Si by 0.03 Å outwards; 7 Zr by 0.03 Å inwards. The P stays on the site, and as nearest neighbours has 2 Si at 2.48 Å and 7 Zr at 2.71 to 2.89 Å. By the cell's stress and the host's bulk modulus, each atom of P would shrink the crystal by 2.5 Å³, or 14% of a mean atom's volume. This state has no moments, and no run started with one on the solute.", "On Zr the P would change the volume by +2.4 Å³, ends 0.91 Å off the site, and has 1 Si at 2.17 Å.", "No site between the atoms was calculated. Each cell was relaxed again after the P had been pushed 0.3 Å off its place, so that no symmetry could hold it. That gained no more than 0.02 eV. A lower form may still have been missed. Zero-point motion and the entropy of vibrations are left out."]}, "run_times": {"this_property": ["Choice of a supercell: 5 s on 16 vCPUs (AMD EPYC).", "r²SCAN single point (4 atoms, 2,304 k-points): 5 s on 16 vCPUs (AMD EPYC).", "r²SCAN single point, 2 runs (4 atoms, 2,304 k-points): 8 to 11 s each on 4 vCPUs (Intel Xeon 6975P-C).", "r²SCAN relaxation in a fixed cell, 6 runs (48 atoms, 3×3×3 k-mesh): from 23 s (4 steps) to 47 s (5 steps) on 16 vCPUs (AMD EPYC), summing to 3.5 min.", "r²SCAN single point, 4 runs (48 atoms): from 38 s (3×3×3 k-mesh, spin-polarised) to 68 s (192 k-points) on 16 vCPUs (AMD EPYC), summing to 3.2 min.", "Together these used 1.8 vCPU-hours.", "Its runs, timed or not, include those on the perfect crystal, but not any shared ones behind its elements' energies and its competing phases."]}}